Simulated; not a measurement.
{"formula": "Tl5PaS6", "space_group": "C2/m", "property": "plasma frequency and Fermi velocity", "method": {"name": "r²SCAN+rVV10", "program": "The DFT code and BoltzTraP2 26.3.1", "known_error": "In our tests on 28 metals, its plasma frequencies missed the measured ones by 13% in the median and were mostly too high, most of all in the magnets Fe and FeSn, at 1.7 and 2.6 times the measured."}, "notes": ["BoltzTraP2 interpolated the bands from 1411 irreducible k-points. The sums over the Fermi surface are at 300 K, without spin–orbit coupling. The plasma frequency is Drude's, unscreened. All electrons are taken to have one mean free path λ, which isn't calculated. Correlations that make electrons heavier are left out.", "In reality an actinide's 5f bands are much changed by spin–orbit coupling and by correlation, which are left out, so these figures are only a rough guide wherever those bands reach the Fermi level.", "The remaining notes are on the crystal's structure and ground state.", "Few compounds of Pa have been made, so a missing competing phase is likelier than usual."], "structure": {"cell": {"a": 7.099, "b": 12.257, "c": 7.663, "beta": 106.75}, "sites": [["Tl", "2a", 0, 0, 0], ["Tl", "4g", 0, 0.3258, 0], ["Tl", "4h", 0, 0.1646, 0.5], ["Pa", "2d", 0, 0.5, 0.5], ["S", "4i", 0.2713, 0, 0.7214], ["S", "8j", 0.2219, 0.3474, 0.707]], "relaxed_in": "r²SCAN+rVV10", "starting_structure": "a calculated one from the Alexandria database"}, "values": {"plasma_frequency_eV": 1.83, "rms_fermi_velocity_1e5_m_per_s": 2.39, "resistivity_times_mean_free_path_1e-16_ohm_m2": 38.1, "lowest_plasma_frequency_eV": 1.32, "highest_plasma_frequency_eV": 2.3, "resistivity_times_mean_free_path_along_best_axis_1e-16_ohm_m2": 26.4, "resistivity_times_mean_free_path_along_worst_axis_1e-16_ohm_m2": 59.0}, "ground_state": {"method": "r²SCAN+rVV10", "program": "dft", "energy_above_hull_meV_per_atom": 19, "magnetic_order": "none"}, "notes_on_the_results": {"notes": ["The plasma frequency is 2.30 eV at 12° from a, 1.74 along b and 1.32 at 12° from the normal to the ab plane, with a root mean square of 1.83. On their own k-mesh, these sums have 0.60 states per eV and atom at the Fermi level.", "The resistivity times λ is 26.4 × 10⁻¹⁶ Ω m² at 12° from a, 41.9 along b and 59.0 at 12° from the normal to the ab plane, with a harmonic mean of 38.1."]}, "run_times": {"this_property": ["r²SCAN+rVV10 single point with band energies, 7 runs (12 atoms, 180 k-points): from 10 s (bands at 77 k-points) to 67 s (bands at 1,411 k-points) on 16 vCPUs (Intel Xeon), summing to 3.4 min.", "BoltzTraP2, band interpolation and Boltzmann transport, 4 runs (12 atoms, 2 bands): from 2 s (77 irreducible k-points) to 9 s (1,411 irreducible k-points) on 4 vCPUs (AMD EPYC), summing to 16 s.", "Together these used 55 vCPU-minutes."]}}